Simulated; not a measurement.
{"step": "CH2CCH* → CHCCH* + H*", "face": "Ir(100)", "about": "Part of a network of reactions for the thermal atomic layer deposition of Ir on itself. The slab was cut from the crystal at rev-vdW-DF2's lattice (a = 3.859 Å), and is 7.7 Å thick, with its lowest 60% of atoms held. In rev-vdW-DF2 its surface energy is 22% above that of the lowest face that was tried, (111). In rev-vdW-DF2's tests of this slab with Cl, CO and an adatom, a finer k-mesh than the energies' moved an energy of adsorption by up to 0.009 eV (0.5%), a wider cell (where the site was the same) by 0.02 eV (0.9%), and more held layers by 0.06 eV (3.3%), where the percentages are of those energies' mean size. This face is as it was cut. A real clean Ir(100) takes on a denser, nearly hexagonal top layer, which many adsorbates undo, and which wasn't calculated.", "method": "Plane-wave PAW DFT in our DFT code. rev-vdW-DF2 made the structures and vibrations, from starts that learned potentials proposed, and r²SCAN+rVV10, optB88-vdW and RPBE are single points on those structures. optB88-vdW is close kin to rev-vdW-DF2, so their agreement shows little, and RPBE has no dispersion, so it binds large fragments too weakly. A star marks what is adsorbed. Each fragment is alone in its cell on a clean face, where a film that grows is crowded and rough. Energies are electronic, with no zero-point energy unless they say so. The slab is Ir80, with its lowest 48 atoms held, in a cell of 1.19 nm² by 25 Å, with a dipole correction. Its k-mesh is 2×2 shifted for structures and 3×3 shifted for energies, which are extrapolated from a Gaussian smearing of 0.2 eV. Each energy had a search for lower electronic states. rev-vdW-DF2's also tested for a magnet, and the other methods have spin only where it found one. Wavenumbers are with the slab held still, so by the reduced mass the stretch of a bond to one of its atoms is too low, by up to about half where that atom is much the lighter. Reactants and products are each at their lowest found, and apart, from runs that aren't among those timed here. Atoms count as bonded within 1.22 times the sum of their covalent radii plus 0.1 Å, and hollows of different stacking aren't told apart.", "search": "The learned potential PET-MAD began 18 scans and 40 guesses with the bonds half made, and refined the lowest, which it also tried at 24 other places. Another learned potential climbed from 32 copies of the lowest tops. DFT tried 3 of the lowest paths, and a lower one may exist. Moves between sites and conformers are taken to be faster than the step. One calculator jumped between all these structures, which is the likely cause of any warning on its trajectory's energy.", "known_errors": ["Against 15 barriers of small molecules on Ru, Rh, Ir and NiAl, derived from measurements (three are those of functionals that match molecular beams, one of them RPBE), the mean absolute error was 0.41 eV (46% of the mean size) in rev-vdW-DF2, 0.50 (55%) in r²SCAN+rVV10, 0.35 (39%) in optB88-vdW and 0.16 (18%) in RPBE. On average rev-vdW-DF2 put the 7 from the gas 0.56 eV (77%) too low, the 5 splittings on the surface 0.29 eV (31%) too low and the 3 recombinations 0.28 eV (22%) too high. In rev-vdW-DF2, 29 differences between them of over 0.2 eV (0.87 on average) were 58% off, and 86% had the right sign. So rev-vdW-DF2 missed our pass mark (0.2 eV and 25%, with differences under 50% off and 85% right in sign). RPBE met it. Trends between faces are barely tested. No measured case had a halogen, a precursor or a large ligand, or was on Mo or a silicide.", "A random 162 steps were searched again on PET-MAD alone, about three times as hard and from another seed. In rev-vdW-DF2 its top was over 0.1 eV lower (about 14% of a typical barrier) in 24, and that much higher in 11. Only 10 of the lower ones were converged saddles that lead to the products, and those were at most 0.5 eV lower.", "As a test of the program alone, VASP made r²SCAN+rVV10 single points on the same structures for 1099 steps of smaller fragments without spin. Its barriers differed from our DFT code's by a mean 0.004 eV (0.6% of their mean size), and by at most 0.03."], "outcome": "The top is a saddle that was converged on DFT's forces, with a negative curvature along its mode. DFT relaxations from its two sides gave the structures before and after it. Those could stop at 0.05 eV/Å, so either may be a shelf and no true minimum.", "top_above_the_reactants_eV": {"rev-vdW-DF2": 1.22, "r²SCAN+rVV10": 1.21, "optB88-vdW": 1.32, "RPBE": 1.31, "range": "0.11 eV, 9% of their mean size (0.11 eV without RPBE)"}, "reaction_energy_eV": {"rev-vdW-DF2": 0.34, "r²SCAN+rVV10": 0.24, "optB88-vdW": 0.42, "RPBE": 0.43, "range": "0.19 eV, 53% of their mean size (0.18 eV without RPBE)", "signs": "agree"}, "rates": {"about": "By transition-state theory, at kT/h over the highest in free energy of the top and the two sides, with no tunnelling, diffusion or count of equivalent paths. Where two fragments meet, a constant is per site, and is to be multiplied by both coverages. The adsorbate's atoms vibrate harmonically on a rigid slab, with imaginary modes and those under 50 cm⁻¹ raised to that, which understates the entropy of what is loosely bound.", "°C": [200, 300, 400], "forward": {"rev-vdW-DF2_zero_point_change_to_the_top_eV": -0.19, "rev-vdW-DF2_prefactor_over_the_top_at_300_°C_per_s": "1.0e+13", "log10_rate_constant_per_s": {"rev-vdW-DF2": [1.9, 3.9, 5.3], "r²SCAN+rVV10": [2.0, 4.0, 5.4], "optB88-vdW": [0.8, 3.0, 4.5], "RPBE": [1.0, 3.1, 4.7], "range": [1.2, 1.0, 0.9], "range_without_RPBE": [1.2, 1.0, 0.9]}}, "backward": {"rev-vdW-DF2_zero_point_change_to_the_top_eV": -0.02, "rev-vdW-DF2_prefactor_over_the_top_at_300_°C_per_s": "5.6e+12", "log10_rate_constant_per_s": {"rev-vdW-DF2": [3.5, 5.1, 6.2], "r²SCAN+rVV10": [2.6, 4.4, 5.7], "optB88-vdW": [3.3, 5.0, 6.1], "RPBE": [3.5, 5.1, 6.3], "range": [0.9, 0.7, 0.6], "range_without_RPBE": [0.9, 0.7, 0.5]}}}, "in_rev-vdW-DF2": {"apart": {"CH2CCH*": "C to 2 Ir (×2); C to 1 Ir", "CHCCH*": "C to 2 Ir (×3)", "H*": "H to 2 Ir"}, "along_the_path": {"before": {"eV_against_the_top_on_the_structures_mesh": -1.25, "parting_C4–H5_Å": 1.09, "bonded": "C to 2 Ir (×2); C to 1 Ir"}, "top": {"eV_against_the_top_on_the_structures_mesh": 0.0, "parting_C4–H5_Å": 1.34, "bonded": "C to 2 Ir (×3); H to 1 Ir"}, "after": {"eV_against_the_top_on_the_structures_mesh": -0.63, "parting_C4–H5_Å": 2.45, "bonded": "C to 2 Ir (×3); H to 2 Ir"}}, "at_the_top": {"bonds_to_the_slab_Å": {"C1–Ir(s)": [2.08, 2.1], "C3–Ir(s)": [2.11, 2.15], "C4–Ir(s)": [2.12, 2.31], "H5–Ir(s)": [1.86]}, "own_bonds_Å": {"C1–H2": 1.09, "C1–C3": 1.41, "C3–C4": 1.39, "C4–H5": 1.34, "C4–H6": 1.09}, "bader_charge_e": -0.37, "bader_charges_e": {"C1": -0.19, "H2": 0.09, "C3": -0.24, "C4": -0.17, "H5": 0.01, "H6": 0.13}, "work_function_eV": {"clean": 5.81, "with_it": 5.18}, "d_band_centre_of_the_bonded_atoms_when_clean_eV": -2.02, "largest_move_of_a_slab_atom_Å": 0.18, "wavenumbers_cm-1": "586i 210 341 358 400 422 493 575 654 737 805 924 1028 1049 1407 1511 3035 3060", "structure_Å": "C1 0.00 0.00 1.56; H2 0.01 0.51 2.53; C3 -0.03 -1.41 1.43; C4 0.13 -2.72 1.83; H5 -0.82 -3.58 1.40; H6 0.31 -3.16 2.81; Ir(s) 1.38 0.43 0.06; Ir(s) -1.39 0.44 0.05; Ir(s) 1.40 -2.41 0.16; Ir(s) -1.43 -2.34 0.17"}}, "run_times": ["a search for a fragment's poses with the learned potential PET-MAD (86 atoms): 580 s on 16 vCPUs (AMD EPYC).", "a search for a step's saddles with the learned potential PET-MAD (86 atoms): 841 s on 16 vCPUs (AMD EPYC).", "rev-vdW-DF2 search for a saddle and its ends in our DFT code, with the learned potential PET-MAD choosing the steps (86 atoms): 1,511 s on 16 vCPUs (Intel Xeon).", "rev-vdW-DF2 relaxation of a slab in our DFT code (80 atoms): 58 s on 16 vCPUs (Intel Xeon).", "rev-vdW-DF2 single point on a slab in our DFT code, with a search for lower electronic states, 3 runs (80 to 86 atoms): 29 to 641 s each on 16 vCPUs (AMD EPYC, Intel Xeon).", "r²SCAN+rVV10 single point on a slab in our DFT code, with a search for lower electronic states, 2 runs (80 to 86 atoms): 193 to 441 s each on 16 vCPUs (AMD EPYC, Intel Xeon).", "optB88-vdW single point on a slab in our DFT code, with a search for lower electronic states, 2 runs (80 to 86 atoms): 49 to 104 s each on 16 vCPUs (AMD EPYC, Intel Xeon).", "RPBE single point on a slab in our DFT code, with a search for lower electronic states, 2 runs (80 to 86 atoms): 56 to 64 s each on 16 vCPUs (AMD EPYC).", "searches for saddles and their ends with a learned potential, and not DFT (86 atoms): 6 s on one shared H100.", "rev-vdW-DF2 force constants of an adsorbate by finite differences in our DFT code (86 atoms): 903 s on 16 vCPUs (AMD EPYC)."]}